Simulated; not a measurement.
{"series": "On β-ZrF₄(100), ZnL₂ hands one L to one Zr atom, and leaves with one of the surface's halogen atoms", "what_changes": "the ligand L", "about": "These values are gathered from the members' own records, and the series may have further members that aren't given here. A pair of members is compared in the methods that have both. The methods disagree on it if two put it in opposite orders, each by more than any stated margin, and it's otherwise too close to tell if one is within that margin. Signs are counted likewise. A percentage is null where the mean size is within the margin. Agreement between methods doesn't show that they're right.", "quantities": [{"quantity": "the adsorption energy, in eV", "methods_and_checks": ["A model of a step in thermal atomic layer etching. Materials and reagents are varied systematically, so this pair needn't be a known or workable etch. A star marks what is bound to the surface. Each gas is the one written molecule, though some would condense or form dimers, as those of Al and Ga do strongly. Plane-wave PAW DFT on slabs in the DFT code, with no zero-point terms. A learned potential proposed the structures, r²SCAN+rVV10 converged them, and any other method is a single point on those. This sort missed our check against the temperatures at which chlorosilanes begin to exchange Cl for F on fluoride powders, which tests only an order. Over 14 cases, the path's highest point over the free reagent in r²SCAN+rVV10 put 16 of 22 like pairs (73%) in the measured order, where the mark was 75% and chance gives 50%. No other reagent or sort of surface was tested. Si(CH₃)₄, which doesn't react, lay above SiCl₄ on 5 of the 5 fluorides that have both values, where the mark was 5 of 6. No single step's measured barrier was found. RPBE has no dispersion term, so can put a state that dispersion binds, as it does a large adsorbed molecule, far too high. The methods' agreement is therefore also counted without it. A search with twice the effort and another seed led DFT to a highest saddle or a product over 0.1 eV lower in 8 of 28 repeated cases (by up to 1.19 eV), and to another sort of outcome in 3. On bare oxides alone, it found a lower one in 4 of 7. "], "members": [{"member": "CH₃", "note": "F* + Zn(CH₃)₂ → CH₃* + ZnF(CH₃). Its own record lists a doubt.", "r²SCAN+rVV10": -0.81, "HSE06-D3(BJ)": -0.72, "rev-vdW-DF2": -0.53, "RPBE": 0.36, "ωB97M-V": -0.76}, {"member": "C₂H₅", "note": "F* + Zn(C₂H₅)₂ → C₂H₅* + ZnF(C₂H₅). The gas is bound as an adduct, by its Zn to the surface's F.", "r²SCAN+rVV10": -0.82, "HSE06-D3(BJ)": -0.71, "rev-vdW-DF2": -0.49, "RPBE": 0.52, "ωB97M-V": -0.74}, {"member": "acac", "note": "F* + Zn(acac)₂ → acac* + ZnF(acac). acac is acetylacetonate. The gas is bound as an adduct, by its Zn to the surface's F.", "r²SCAN+rVV10": -1.91, "HSE06-D3(BJ)": -1.8, "rev-vdW-DF2": -1.46, "RPBE": 0.27, "ωB97M-V": -1.94}], "agreement": {"margin": 0.03, "all methods but RPBE": {"on_each_member's_sign": {"agree": 3, "disagree": 0}, "on_each_pair's_order": {"agree": 2, "disagree": 0, "too_close_to_tell": 1}}, "all methods": {"on_each_member's_sign": {"agree": 0, "disagree": 3}, "on_each_pair's_order": {"agree": 2, "disagree": 0, "too_close_to_tell": 1}}, "HSE06-D3(BJ) against r²SCAN+rVV10": {"on_each_member's_sign": {"agree": 3, "disagree": 0}, "on_each_pair's_order": {"agree": 2, "disagree": 0, "too_close_to_tell": 1}, "mean_difference": 0.103, "mean_absolute_difference_as_percent_of_the_mean_size": 8.8, "mean_absolute_difference_in_changes_between_members_as_percent_of_their_mean_size": 1.8}, "rev-vdW-DF2 against r²SCAN+rVV10": {"on_each_member's_sign": {"agree": 3, "disagree": 0}, "on_each_pair's_order": {"agree": 2, "disagree": 0, "too_close_to_tell": 1}, "mean_difference": 0.353, "mean_absolute_difference_as_percent_of_the_mean_size": 29.9, "mean_absolute_difference_in_changes_between_members_as_percent_of_their_mean_size": 15.5}, "ωB97M-V against r²SCAN+rVV10": {"on_each_member's_sign": {"agree": 3, "disagree": 0}, "on_each_pair's_order": {"agree": 2, "disagree": 0, "too_close_to_tell": 1}, "mean_difference": 0.0333, "mean_absolute_difference_as_percent_of_the_mean_size": 4.5, "mean_absolute_difference_in_changes_between_members_as_percent_of_their_mean_size": 10.0}, "RPBE against r²SCAN+rVV10": {"on_each_member's_sign": {"agree": 0, "disagree": 3}, "on_each_pair's_order": {"agree": 2, "disagree": 0, "too_close_to_tell": 1}, "mean_difference": 1.56, "mean_absolute_difference_as_percent_of_the_mean_size": 132.5, "mean_absolute_difference_in_changes_between_members_as_percent_of_their_mean_size": 91.8}}}, {"quantity": "the reaction energy, in eV", "methods_and_checks": ["A model of a step in thermal atomic layer etching. Materials and reagents are varied systematically, so this pair needn't be a known or workable etch. A star marks what is bound to the surface. Each gas is the one written molecule, though some would condense or form dimers, as those of Al and Ga do strongly. Plane-wave PAW DFT on slabs in the DFT code, with no zero-point terms. A learned potential proposed the structures, r²SCAN+rVV10 converged them, and any other method is a single point on those. This sort missed our check against the temperatures at which chlorosilanes begin to exchange Cl for F on fluoride powders, which tests only an order. Over 14 cases, the path's highest point over the free reagent in r²SCAN+rVV10 put 16 of 22 like pairs (73%) in the measured order, where the mark was 75% and chance gives 50%. No other reagent or sort of surface was tested. Si(CH₃)₄, which doesn't react, lay above SiCl₄ on 5 of the 5 fluorides that have both values, where the mark was 5 of 6. No single step's measured barrier was found. RPBE has no dispersion term, so can put a state that dispersion binds, as it does a large adsorbed molecule, far too high. The methods' agreement is therefore also counted without it. A search with twice the effort and another seed led DFT to a highest saddle or a product over 0.1 eV lower in 8 of 28 repeated cases (by up to 1.19 eV), and to another sort of outcome in 3. On bare oxides alone, it found a lower one in 4 of 7. "], "members": [{"member": "CH₃", "note": "F* + Zn(CH₃)₂ → CH₃* + ZnF(CH₃). Its own record lists a doubt.", "r²SCAN+rVV10": 1.24, "HSE06-D3(BJ)": 1.19, "rev-vdW-DF2": 1.26, "RPBE": 1.38, "ωB97M-V": 1.25}, {"member": "C₂H₅", "note": "F* + Zn(C₂H₅)₂ → C₂H₅* + ZnF(C₂H₅).", "r²SCAN+rVV10": 0.8, "HSE06-D3(BJ)": 0.79, "rev-vdW-DF2": 0.88, "RPBE": 1.3, "ωB97M-V": 0.83}, {"member": "acac", "note": "F* + Zn(acac)₂ → acac* + ZnF(acac). acac is acetylacetonate.", "r²SCAN+rVV10": -0.54, "HSE06-D3(BJ)": -0.56, "rev-vdW-DF2": -0.47, "RPBE": 0.28, "ωB97M-V": -0.61}], "agreement": {"margin": 0.03, "all methods but RPBE": {"on_each_member's_sign": {"agree": 3, "disagree": 0}, "on_each_pair's_order": {"agree": 3, "disagree": 0}}, "all methods": {"on_each_member's_sign": {"agree": 2, "disagree": 1}, "on_each_pair's_order": {"agree": 3, "disagree": 0}}, "HSE06-D3(BJ) against r²SCAN+rVV10": {"on_each_member's_sign": {"agree": 3, "disagree": 0}, "on_each_pair's_order": {"agree": 3, "disagree": 0}, "mean_difference": -0.0267, "mean_absolute_difference_as_percent_of_the_mean_size": 3.1, "mean_absolute_difference_in_changes_between_members_as_percent_of_their_mean_size": 2.2}, "rev-vdW-DF2 against r²SCAN+rVV10": {"on_each_member's_sign": {"agree": 3, "disagree": 0}, "on_each_pair's_order": {"agree": 3, "disagree": 0}, "mean_difference": 0.0567, "mean_absolute_difference_as_percent_of_the_mean_size": 6.6, "mean_absolute_difference_in_changes_between_members_as_percent_of_their_mean_size": 3.4}, "ωB97M-V against r²SCAN+rVV10": {"on_each_member's_sign": {"agree": 3, "disagree": 0}, "on_each_pair's_order": {"agree": 3, "disagree": 0}, "mean_difference": -0.01, "mean_absolute_difference_as_percent_of_the_mean_size": 4.3, "mean_absolute_difference_in_changes_between_members_as_percent_of_their_mean_size": 5.6}, "RPBE against r²SCAN+rVV10": {"on_each_member's_sign": {"agree": 2, "disagree": 1}, "on_each_pair's_order": {"agree": 3, "disagree": 0}, "mean_difference": 0.487, "mean_absolute_difference_as_percent_of_the_mean_size": 56.6, "mean_absolute_difference_in_changes_between_members_as_percent_of_their_mean_size": 38.2}}}]}